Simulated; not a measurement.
{"formula": "BaLa2CuS5", "space_group": "I4/mcm", "property": "magnetic moments under pressure", "method": {"name": "r²SCAN, from cells of slightly less and more volume with the shape and atoms relaxed, at 0 K", "program": "dft", "known_error": "In our tests of r²SCAN on three strongly magnetic metals, the net moment's fall with pressure was within 12% of the measured one in two of them, but three times too small in YFe₂, and in 29 crystals whose d ln m/d ln V was 1 or more, another meta-GGA found no magnetic order in half, and typically differed by a factor of two in the rest."}, "caution": "The crystal's structure or ground state is in some doubt; see the notes after the results.", "structure": {"cell": {"a": 7.952, "c": 13.597}, "sites": [["Ba", "4a", 0, 0, 0.25], ["La", "8h", 0.1623, 0.6623, 0], ["Cu", "4b", 0, 0.5, 0.25], ["S", "4c", 0, 0, 0], ["S", "16l", 0.1469, 0.6469, 0.3635]], "relaxed_in": "r²SCAN", "starting_structure": "a calculated one from the Alexandria database"}, "values": {"log_moment_slope_with_log_volume": 1.66, "hydrostatic_bulk_modulus_GPa": 62.6}, "ground_state": {"method": "r²SCAN", "program": "dft", "energy_above_hull_meV_per_atom": 46, "magnetic_order": "antiferromagnetic", "kind_of_order_is_decided_in_this_method": false}, "notes_on_the_results": {"notes": ["With 2% less and more volume (steps of 0.02 in ln V), and the shape and atoms relaxed, in the same magnetic order, the pressure changes by +1.30 and −1.21 GPa, which is a bulk modulus of 62.6 GPa. Each 1% of volume changes a by 0.33% and c by 0.34%.", "The integral of the spin density's size, which is 0.08 μB per atom, changes by −3.53% when squeezed and by +3.11% when stretched, so d ln m/d ln V is 1.66.", "The remaining notes are on the crystal's structure and ground state.", "The magnetic order is undecided, since the lowest states are too close to rank with confidence. DFT often gives a metal weak moments that the real one lacks, so this one's may not be real."]}, "run_times": {"this_property": ["r²SCAN relaxation in a fixed cell, 5 runs (36 atoms, 100 k-points, spin-polarised): from 30 s to 1.9 min (both of those: 3 steps) on 16 vCPUs, summing to 6.1 min."]}}